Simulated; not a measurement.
{"formula": "Sr2InO3Br", "space_group": "P4/nmm", "property": "orbital make-up of the electronic states", "method": {"name": "r²SCAN+rVV10, with Löwdin's projections of the states", "program": "our DFT code", "known_error": "In our tests on 61 crystals, our DFT code and VASP agreed within 0.05 eV on a centre and 1 point on a share nine times in ten, but another choice of orbitals often changes a share by 10 to 60% of itself, and typically moves a centre by 0.1 eV, or by 0.3 for an early metal's d and 0.7 for a metal's p."}, "notes": ["Our DFT code projects the states on free atoms' orbitals, made orthogonal by Löwdin's method, and our own script averages over energy, so counts and shares are approximate.", "A shell's centre is the mean energy of the middle 80% of its filled states, over all its element's atoms, and its marks are the means around their 10% and 90% points. Its count includes its share of the bonds, so a formally empty shell has one too.", "What a shell has below the lowest energy that is counted, as in the 2s bands of N, O and F, is left out, so its count can be short.", "Energies are from the valence-band top, and states are counted down to −12 eV, or −17 for In 5s. A shell may have gaps between its marks, so its centre is a mean and needn't be a level. Weight in a distant band can pull a mark far out, and the centre too.", "The shares of the highest filled and the lowest empty state are means over any states that are degenerate with them. Those within 0.3 eV can differ, since a flatter band nearby can outweigh that state.", "The empty d shell of Sr is projected on for the shares, and not for the counts.", "The d shell of Sr is wide enough to take in part of the neighbours' states, so its weight in the filled states can be too high.", "These states are calculated without spin–orbit coupling, which would split Br 4p and In 5p.", "The remaining notes are on the crystal's structure and ground state.", "The gap in r²SCAN+rVV10 is typically 20 to 30% too narrow, by our tests."], "caution": "Some of these results are doubtful; see the notes after them.", "structure": {"origin_choice": 2, "cell": {"a": 4.134, "c": 14.795}, "sites": [["Sr", "2c", 0.25, 0.25, 0.0911], ["Sr", "2c", 0.25, 0.25, 0.3364], ["In", "2c", 0.25, 0.25, 0.7928], ["O", "2c", 0.25, 0.25, 0.933], ["O", "4f", 0.75, 0.25, 0.2319], ["Br", "2c", 0.25, 0.25, 0.5773]], "relaxed_in": "r²SCAN+rVV10", "starting_structure": "a calculated one, made by putting other elements into a structure from the Materials Project or the Crystallography Open Database and relaxing it with the learned potential PET-OMat"}, "values": {"filled_shells": {"In 5s": {"electrons_per_atom": 0.6, "centre_eV": -5.2, "lower_mark_eV": -7.8, "upper_mark_eV": -3.5}, "In 5p": {"electrons_per_atom": 0.8, "centre_eV": -3.06, "lower_mark_eV": -4.5, "upper_mark_eV": -1.7}, "O 2p": {"electrons_per_atom": 5.2, "centre_eV": -1.74, "lower_mark_eV": -3.8, "upper_mark_eV": -0.8}, "Br 4p": {"electrons_per_atom": 5.7, "centre_eV": -2.36, "lower_mark_eV": -3.5, "upper_mark_eV": -1.3}}, "shares_within_0.3_eV_of_the_valence_band_top_percent": {"O 2p": 91, "In 5p": 1, "the rest": 8}, "shares_within_0.3_eV_of_the_conduction_band_bottom_percent": {"In 5s": 30, "O 2p": 8, "Br 4p": 5, "In 5p": 3, "Sr 4d": 2, "the rest": 53}, "shares_of_the_highest_filled_state_percent": {"O 2p": 92, "the rest": 8}, "shares_of_the_lowest_empty_state_percent": {"In 5s": 28, "O 2p": 6, "Br 4p": 4, "In 5p": 2, "Sr 4d": 1, "the rest": 59}}, "ground_state": {"method": "r²SCAN+rVV10", "program": "our DFT code", "energy_above_hull_meV_per_atom": 25, "magnetic_order": "none"}, "notes_on_the_results": {"notes": ["The rest of the states lies in shells that aren't named, such as most elements' outer s, or in no orbital, as between the atoms. At the conduction-band bottom it is so large that the named shells are a poor description. Most metals' empty p shells aren't projected on, so their neighbours' counts and shares take in part of that weight.", "The remaining notes are on the crystal's structure and ground state.", "The crystal's strongest bonds, judged by their lengths, formed layers before its relaxation, and now form a three-dimensional network."]}, "run_times": {"this_property": ["Our DFT code, r²SCAN+rVV10 single point with density of states, 2 runs (14 atoms, 108 k-points, 784-point k-mesh for the density of states): 10 to 30 s each on 16 vCPUs.", "Of these, the runs added for the analysis of the shells (methods run: r²SCAN+rVV10) used 2.7 vCPU-minutes.", "Of these, the runs added for the analysis of the band edges (methods run: r²SCAN+rVV10) used 8.0 vCPU-minutes.", "A calculation may also rest on runs that weren't added for it."]}}